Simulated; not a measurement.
{"formula": "GaV4Se8", "space_group": "F-43m", "property": "each d shell's own U and V, and the gap and moments with them", "method": {"name": "linear response for U and V in r²SCAN, starting from the crystal as relaxed in r²SCAN", "program": "dft", "settings": {"element": "V"}, "run_in": "r²SCAN+U+V", "in_general": "U, the repulsion within a d shell, and V, that with the ligands' p shells, come from their occupations' response to shifted levels, self-consistently in r²SCAN, on the ground state's structure and magnetic order. A U belongs to its functional and orbitals, here the 2+ ions'. Gaps missed measured ones by 0.4 eV on average in chlorides, bromides and chalcogenides, and 1 in oxides. MnF₂'s is over 3 eV too narrow. The DFT code calculates the states, their responses and each U and V. Our own scripts take means, gaps and orbitals' shares from its outputs, and the middle of any V that it gives only as a range.", "caveats": ["The ground state's runs didn't search the filling of the open d or f shell, so a state of lower energy, perhaps with a gap, may have been missed."]}, "caution": "Some of these results are doubtful; see the notes after them.", "values": {"mean_U_by_linear_response_in_r²SCAN_in_eV": null, "mean_V_to_the_ligands_by_linear_response_in_r²SCAN_in_eV": null, "band_gap_by_r²SCAN+U+V_in_eV": null, "band_gap_by_r²SCAN+U_with_its_own_U_and_no_V_in_eV": null, "largest_moment_of_an_atom_by_r²SCAN+U+V_in_μB": null}, "structure": {"cell": {"a": 10.202}, "sites": [["Ga", "4a", 0, 0, 0], ["V", "16e", 0.396, 0.396, 0.396], ["Se", "16e", 0.1365, 0.1365, 0.1365], ["Se", "16e", 0.6307, 0.6307, 0.6307]], "relaxed_in": "r²SCAN", "starting_structure": "a measured one from the Crystallography Open Database"}, "notes_on_the_results": {"notes": ["Linear response in the DFT code, in r²SCAN, gives this crystal no U. With a first guess of U, 6 eV on V, the lowest state that was found in this cell has moments, and a gap of under 0.3 eV or none. In our tests the response of a magnetic metal seldom gave a sound U."], "on_the_method": {"caveats": ["In our tests the response of a magnetic metal seldom gave a sound U."]}}, "run_times": {"this_calculation": ["r²SCAN+U+V ground-state search (13 atoms, 32 k-points, spin-polarised): 3.9 min on 60 vCPUs (AMD EPYC)."]}}